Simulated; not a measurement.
{"step": "CH2NH* → CH2* + NH*", "face": "tetragonal MoSi₂(112)", "about": "Part of a network of reactions for the thermal atomic layer deposition of MoSi2 on itself. The slab was cut from the crystal at rev-vdW-DF2's lattice (a = 3.215, c = 7.867 Å), and is 8.3 Å thick, with its lowest 57% of atoms held and Si outermost. In rev-vdW-DF2 it had the lowest surface energy of 19 endings of 9 low-index faces that aren't polar, each in its smallest cell, at chemical potentials midway between those of the film's equilibria with its two neighbouring solids. In rev-vdW-DF2's tests of this slab with Cl, CO and an adatom, a finer k-mesh than the energies' moved an energy of adsorption by up to 0.02 eV (1.8%), a wider cell (where the site was the same) by 0.03 eV (2.3%), and more held layers by 0.09 eV (7.4%), where the percentages are of those energies' mean size. Its outer atoms shift off their symmetric places, in patterns that lie within 0.02 eV a cell of one another. The film is taken to be this form of the crystal, though it may grow in another, or be amorphous.", "method": "Plane-wave PAW DFT in our DFT code. rev-vdW-DF2 made the structures and vibrations, from starts that learned potentials proposed, and r²SCAN+rVV10, optB88-vdW and RPBE are single points on those structures. optB88-vdW is close kin to rev-vdW-DF2, so their agreement shows little, and RPBE has no dispersion, so it binds large fragments too weakly. A star marks what is adsorbed. Each fragment is alone in its cell on a clean face, where a film that grows is crowded and rough. Energies are electronic, with no zero-point energy unless they say so. The slab is Mo24Si60, with its lowest 48 atoms held, in a cell of 1.24 nm² by 25 Å, with a dipole correction. Its k-mesh is 2×2 shifted for structures and 3×3 for energies, which are extrapolated from a Gaussian smearing of 0.2 eV. Each energy had a search for lower electronic states. rev-vdW-DF2's also tested for a magnet, and the other methods have spin only where it found one. Wavenumbers are with the slab held still, so by the reduced mass the stretch of a bond to one of its atoms is too low, by up to about half where that atom is much the lighter. Reactants and products are each at their lowest found, and apart, from runs that aren't among those timed here. Free molecules and solids were relaxed in rev-vdW-DF2 too, in cells and meshes of their own, and each method has one cutoff for them and the slab. Atoms count as bonded within 1.22 times the sum of their covalent radii plus 0.1 Å, and hollows of different stacking aren't told apart.", "search": "The learned potential PET-MAD began 18 scans and 40 guesses with the bonds half made, and refined the lowest, which it also tried at 24 other places. Another learned potential climbed from 32 copies of the lowest tops. DFT tried 3 of the lowest paths, and a lower one may exist. Moves between sites and conformers are taken to be faster than the step. One calculator jumped between all these structures, which is the likely cause of any warning on its trajectory's energy.", "known_errors": ["Against 15 barriers of small molecules on Ru, Rh, Ir and NiAl, derived from measurements (three are those of functionals that match molecular beams, one of them RPBE), the mean absolute error was 0.41 eV (46% of the mean size) in rev-vdW-DF2, 0.50 (55%) in r²SCAN+rVV10, 0.35 (39%) in optB88-vdW and 0.16 (18%) in RPBE. On average rev-vdW-DF2 put the 7 from the gas 0.56 eV (77%) too low, the 5 splittings on the surface 0.29 eV (31%) too low and the 3 recombinations 0.28 eV (22%) too high. In rev-vdW-DF2, 29 differences between them of over 0.2 eV (0.87 on average) were 58% off, and 86% had the right sign. So rev-vdW-DF2 missed our pass mark (0.2 eV and 25%, with differences under 50% off and 85% right in sign). RPBE met it. Trends between faces are barely tested. No measured case had a halogen, a precursor or a large ligand, or was on Mo or a silicide.", "A random 162 steps were searched again on PET-MAD alone, about three times as hard and from another seed. In rev-vdW-DF2 its top was over 0.1 eV lower (about 14% of a typical barrier) in 24, and that much higher in 11. Only 10 of the lower ones were converged saddles that lead to the products, and those were at most 0.5 eV lower.", "As a test of the program alone, VASP made r²SCAN+rVV10 single points on the same structures for 1099 steps of smaller fragments without spin. Its barriers differed from our DFT code's by a mean 0.004 eV (0.6% of their mean size), and by at most 0.03."], "outcome": "The top is a saddle that was converged on DFT's forces, with a negative curvature along its mode. DFT relaxations from its two sides gave the structures before and after it. Those could stop at 0.05 eV/Å, so either may be a shelf and no true minimum.", "top_above_the_reactants_eV": {"rev-vdW-DF2": 1.37, "r²SCAN+rVV10": 1.5, "optB88-vdW": 1.33, "RPBE": 1.41, "range": "0.17 eV, 12% of their mean size (0.17 eV without RPBE)"}, "top_above_the_free_molecule_eV": {"rev-vdW-DF2": -0.39, "r²SCAN+rVV10": -0.48, "optB88-vdW": -0.43, "RPBE": 0.3, "range": "0.78 eV, 195% of their mean size (0.09 eV without RPBE)", "signs": "differ, but only by RPBE's"}, "reaction_energy_eV": {"rev-vdW-DF2": -0.66, "r²SCAN+rVV10": -0.72, "optB88-vdW": -0.67, "RPBE": -0.49, "range": "0.23 eV, 36% of their mean size (0.06 eV without RPBE)", "signs": "agree"}, "rates": {"about": "By transition-state theory, at kT/h over the highest in free energy of the top and the two sides, with no tunnelling, diffusion or count of equivalent paths. Where two fragments meet, a constant is per site, and is to be multiplied by both coverages. The adsorbate's atoms vibrate harmonically on a rigid slab, with imaginary modes and those under 50 cm⁻¹ raised to that, which understates the entropy of what is loosely bound.", "°C": [200, 300, 400], "forward": {"rev-vdW-DF2_zero_point_change_to_the_top_eV": -0.11, "rev-vdW-DF2_prefactor_over_the_top_at_300_°C_per_s": "8.8e+12", "log10_rate_constant_per_s": {"rev-vdW-DF2": [-0.5, 1.9, 3.7], "r²SCAN+rVV10": [-1.9, 0.8, 2.7], "optB88-vdW": [-0.1, 2.3, 3.9], "RPBE": [-1.0, 1.5, 3.3], "range": [1.8, 1.5, 1.2], "range_without_RPBE": [1.8, 1.5, 1.2]}}, "backward": {"rev-vdW-DF2_zero_point_change_to_the_top_eV": -0.07, "rev-vdW-DF2_prefactor_over_the_top_at_300_°C_per_s": "2.0e+13", "log10_rate_constant_per_s": {"rev-vdW-DF2": [-7.6, -3.9, -1.3], "r²SCAN+rVV10": [-9.6, -5.6, -2.7], "optB88-vdW": [-7.3, -3.7, -1.1], "RPBE": [-6.4, -2.9, -0.4], "range": [3.2, 2.7, 2.3], "range_without_RPBE": [2.3, 1.9, 1.6]}}, "from_the_gas": {"about": "Of an ideal gas that is trapped at every collision, and then either leaves or takes this step, on 15 sites a nm².", "collisions_per_site_and_s_at_10_Pa": [15000.0, 14000.0, 13000.0], "log10_chance_per_collision": {"rev-vdW-DF2": [-0.3, -0.8, -1.2], "r²SCAN+rVV10": [-0.1, -0.3, -0.7], "optB88-vdW": [-0.2, -0.5, -0.9], "RPBE": [-7.4, -6.8, -6.3], "range": [7.3, 6.5, 5.6], "range_without_RPBE": [0.2, 0.5, 0.5]}}}, "in_rev-vdW-DF2": {"apart": {"CH2NH*": "C to 1 Si; N to 1 Si", "CH2*": "C to 2 Si", "NH*": "N to 1 Mo and 2 Si"}, "along_the_path": {"before": {"eV_against_the_top_on_the_structures_mesh": -1.36, "parting_C1–N4_Å": 1.47, "bonded": "C to 1 Si; N to 1 Si"}, "top": {"eV_against_the_top_on_the_structures_mesh": 0.0, "parting_C1–N4_Å": 2.31, "bonded": "C to 1 Si; N to 2 Si"}, "after": {"eV_against_the_top_on_the_structures_mesh": -1.94, "parting_C1–N4_Å": 2.93, "bonded": "C to 2 Si; N to 1 Mo and 2 Si"}}, "at_the_top": {"bonds_to_the_slab_Å": {"C1–Si(s)": [1.84], "N4–Si(s)": [1.79, 1.89]}, "own_bonds_Å": {"C1–H2": 1.1, "C1–H3": 1.09, "N4–H5": 1.03}, "bader_charge_e": -1.94, "bader_charges_e": {"C1": -0.78, "H2": 0.03, "H3": 0.05, "N4": -1.63, "H5": 0.38}, "work_function_eV": {"clean": 4.58, "with_it": 4.26}, "largest_move_of_a_slab_atom_Å": 0.41, "wavenumbers_cm-1": "298i 159 191 350 512 551 578 678 717 777 901 1323 2998 3103 3346", "structure_Å": "C1 0.00 0.00 1.74; H2 -0.64 -0.57 2.42; H3 0.88 0.46 2.21; N4 1.05 -1.88 0.92; H5 0.73 -2.48 1.70; Si(s) -0.64 0.69 0.16; Si(s) -0.06 -2.04 -0.48; Si(s) 2.61 -2.53 0.06"}}, "notes": ["No barrier was sought between the gas and its adsorbed state."], "doubts": ["Some of these results are doubtful; see the notes after them."], "notes_on_the_results": {"doubts": ["The top moves distant atoms of the slab by up to 0.41 Å, so its energy may include a change of the face itself."]}, "run_times": ["a search for a fragment's poses with the learned potential PET-MAD (89 atoms): 186 s on 16 vCPUs (AMD EPYC).", "a search for a step's saddles with the learned potential PET-MAD (89 atoms): 1,000 s on 16 vCPUs (AMD EPYC).", "rev-vdW-DF2 search for a saddle and its ends in our DFT code, with the learned potential PET-MAD choosing the steps (89 atoms): 1,011 s on 16 vCPUs (AMD EPYC).", "rev-vdW-DF2 relaxation of a slab in our DFT code (84 atoms): 23 s on 16 vCPUs (AMD EPYC).", "rev-vdW-DF2 single point on a slab in our DFT code, with a search for lower electronic states, 3 runs (84 to 89 atoms): 16 to 342 s each on 16 vCPUs (AMD EPYC).", "r²SCAN+rVV10 single point on a slab in our DFT code, with a search for lower electronic states, 2 runs (84 to 89 atoms): 92 to 194 s each on 16 vCPUs (AMD EPYC).", "optB88-vdW single point on a slab in our DFT code, with a search for lower electronic states, 2 runs (84 to 89 atoms): 29 to 65 s each on 16 vCPUs (AMD EPYC).", "RPBE single point on a slab in our DFT code, with a search for lower electronic states, 2 runs (84 to 89 atoms): 41 to 46 s each on 16 vCPUs (AMD EPYC).", "searches for saddles and their ends with a learned potential, and not DFT (89 atoms): 34 s on one shared H100.", "rev-vdW-DF2 force constants of an adsorbate by finite differences in our DFT code (89 atoms): 399 s on 16 vCPUs (AMD EPYC)."]}